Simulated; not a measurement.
{"formula": "Ge5Se6", "space_group": "C2/m", "property": "electric field gradients and quadrupole couplings", "method": {"name": "r²SCAN", "program": "dft", "known_error": "In our tests on 74 crystals, 83 quadrupole couplings of various elements lay typically 10% from the measured ones, and within 25% four times in five, though small ones can be far off."}, "notes": ["The gradients are for atoms at rest. Vzz is the tensor's principal value of largest size. A coupling is the size of eQVzz/h, for the isotope's tabulated quadrupole moment Q (Stone, IAEA, INDC(NDS)-0833, 2021). A site's number counts its element's sites in the structure's order."], "caution": "Some of these results are doubtful; see the notes after them.", "structure": {"cell": {"a": 6.703, "b": 11.729, "c": 6.752, "beta": 109.16}, "sites": [["Ge", "2a", 0, 0, 0], ["Ge", "4g", 0, 0.3206, 0], ["Ge", "4h", 0, 0.1548, 0.5], ["Se", "4i", 0.2404, 0, 0.7431], ["Se", "8j", 0.2434, 0.1685, 0.2447]], "relaxed_in": "r²SCAN", "starting_structure": "a calculated one from the Alexandria database"}, "values": {"sites": {"Ge1": {"Vzz_1e21_V_per_m2": -1.13, "asymmetry": 0.81, "Vzz_axis": "towards a neighbouring Se", "isotope": "73Ge", "quadrupole_coupling_size_MHz": 5.34, "highest_NQR_line_MHz": 0.84}, "Ge2": {"Vzz_1e21_V_per_m2": 2.13, "asymmetry": 0.87, "Vzz_axis": "towards a neighbouring Se", "isotope": "73Ge", "quadrupole_coupling_size_MHz": 10.1, "highest_NQR_line_MHz": 1.57}, "Ge3": {"Vzz_1e21_V_per_m2": 1.8, "asymmetry": 0.3, "Vzz_axis": "at 78° to its shortest bond (to Se)", "isotope": "73Ge", "quadrupole_coupling_size_MHz": 8.52, "highest_NQR_line_MHz": 1.41}, "Se1": {"Vzz_1e21_V_per_m2": -11.0, "asymmetry": 0.11}, "Se2": {"Vzz_1e21_V_per_m2": -6.7, "asymmetry": 0.81}}}, "ground_state": {"method": "r²SCAN", "program": "dft", "energy_above_hull_meV_per_atom": 113, "magnetic_order": "none"}, "notes_on_the_results": {"notes": ["At Ge1, a coarser mesh of k-points changes the gradient by 5%.", "By Löwdin's projections, Ge1's p orbital along the axis of Vzz holds 0.68 electrons, and the two across it 0.67 each on average; Ge2's p orbital along the axis of Vzz holds 0.67 electrons, and the two across it 0.68 each on average; Ge3's p orbital along the axis of Vzz holds 0.67 electrons, and the two across it 0.68 each on average. These counts move charge from anions to cations, so they compare only between sites with like neighbours, and to about 0.03 electron. In our tests an imbalance of under 0.2 electron followed the gradient poorly.", "At Se1 and Se2, a coarser mesh of k-points may change the gradient by up to a quarter, or by 0.04 × 10²¹ V/m² where it is small.", "Where the asymmetry is near 1, Vzz's sign and axis say little."]}, "run_times": {"this_property": ["r²SCAN single point with electric field gradients, 2 runs (11 atoms): 15 s (360 k-points) and 27 s (900 k-points) on 16 vCPUs (AMD EPYC).", "r²SCAN single point (11 atoms, 360 k-points): 21 s on 16 vCPUs (AMD EPYC).", "Together these used 17 vCPU-minutes."]}}